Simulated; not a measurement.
{"material": "amorphous SiO₂/largely crystalline HfO₂ with an oxide layer of 75% Nb and 25% Mg", "family": "dipole layers between amorphous silica and largely crystalline hafnia", "design": {"dopant": "Mg", "codopant": "Nb", "share": 75}, "added_cations_1e14_per_cm2": {"Mg": 1.81, "Nb": 5.44}, "method": "Learned potentials made this structure. NEP89 quenched the two films, and PET-MAD relaxed them, and then, with every mass set to 25 u, melted the middle of the stack at 5000 K, held it at 3200 K for 4.5 ps, cooled it to 1400 K in 9 ps and then to 100 K, and relaxed it. r²SCAN at 500 eV (PAW, Γ point, dipole correction) then relaxed it for up to 12 steps, towards 0.12 eV/Å. Atoms tagged 0 stayed where the potentials put them, and those tagged 2 moved as one body. The undoped stacks' and crystalline oxides' values were calculated beforehand in the DFT code, with the same PAW files. A threshold shift is the vacuum step of a blank, which is the same stack with a layer of HfO₂, less this stack's.", "check_against_measurements": "This method missed its check: for six elements, differences between mean shifts were 0.32 V off, where 0.25 was allowed and predicting no change gives 0.44. That supports a large change's direction, and not its size. The other quantities are unchecked. No measured shift was compared for Nb.", "limits": "There is no silicon channel, gate metal or fixed charge, and the layer was put at the interface by hand. The potentials have no explicit long-range electrostatics. PET-MAD's energies favour large dipoles more than r²SCAN's do, so it probably exaggerates differences between layers. The slab's free faces can set its gap. The melt's height is fixed by an assumed volume for each oxide, which the added thickness mostly repeats.", "note": "This is one small glass. Its step scatters from glass to glass by 0.6 to 1.2 V, depending on the layer, so only the mean of many is a prediction. A state's shares are as the DFT code divides it among the atoms, and another division would give other shares.", "zero_of_the_shifts": "The blank only adds HfO₂ to HfO₂, which should shift nothing, yet its vacuum step lies 0.26 ± 0.05 V from that of the stack with no layer, for an unknown cause. So the zero of these shifts is unsure by about that much, and those from the blank were mostly more negative than the measured ones. This layer's mean shift is negative from the blank and positive from the stack with no layer, so the calculation doesn't show which way it moves a threshold.", "threshold_shift_of_all_cells_V": {"mean": -0.23, "standard_error": 0.07, "cells": 128, "mean_from_the_stack_with_no_layer": 0.035}, "r2SCAN": {"vacuum_step_hafnia_less_silica_eV": -1.389, "slab_gap_eV": 3.082, "highest_filled_state_shares": {"O": 0.94, "Si": 0.0, "Hf": 0.05, "Nb": 0.01, "Mg": 0.0}, "lowest_empty_state_shares": {"O": 0.31, "Si": 0.0, "Hf": 0.05, "Nb": 0.64, "Mg": 0.0}, "threshold_shift_V": -0.285, "largest_force_left_eV_per_angstrom": 0.089, "dopants": {"Mg": {"effective_coordination_number": 3.65, "oxygen_bond_angstrom": 2.028, "share_of_its_oxygens_on_Si": 0.43, "share_of_its_oxygens_on_Hf": 0.43}, "Nb": {"effective_coordination_number": 4.61, "oxygen_bond_angstrom": 1.924, "share_of_its_oxygens_on_Si": 0.2, "share_of_its_oxygens_on_Hf": 0.7}}, "Si_O_Si_bridges": 42, "oxygens_on_one_Si": 12, "O_O_bonds": 0}, "structure_from_the_learned_potentials": {"cell_angstrom": [10.5, 10.5, 30.0], "elements": "O O O Si O O O Si Si Si O O O O Si O O O O O O O O O O Si Si O O O Si Si O Si O O Si O O O Si Si Si O Si O O Si O O O O O O O O Si O Si O O Si Si O Si O Si Si O Si O O O Hf O O Hf O O Hf O O O Hf O O Hf Hf Hf O O Hf Hf O O O Hf Hf O O O O O O O Hf O Hf Hf Hf O O O O O O O Hf O O Hf O O Hf O Hf O O O Hf Hf O Hf O O O O O O O O Hf Hf O O Nb Mg Nb O Nb O O O O Nb O O Nb O O O Mg O O O O O Nb O", "tags": "1001110110101101100000101001101011100010000010100111001000101100001101112212211111121222211122112122221221111212122211112211211111112121122221211111111111111111111111111", "positions_angstrom": [[9.023, 9.414, 11.868], [8.244, 7.063, 5.414], [1.873, 1.411, 7.233], [8.97, 3.658, 20.222], [4.165, 8.028, 12.301], [2.431, 6.55, 10.484], [1.326, 9.439, 7.502], [6.497, 6.2, 10.87], [10.218, 2.87, 9.819], [7.905, 9.722, 8.709], [7.95, 3.32, 11.857], [9.821, 8.393, 6.692], [7.273, 7.467, 11.482], [1.772, 3.68, 12.841], [4.308, 3.884, 6.622], [2.271, 1.467, 11.636], [5.9, 3.175, 10.248], [9.495, 9.501, 9.039], [7.973, 9.884, 5.499], [5.726, 4.216, 5.899], [7.394, 2.097, 5.766], [3.8, 10.243, 7.727], [8.152, 0.999, 13.025], [7.485, 3.846, 7.815], [7.317, 5.815, 9.543], [7.238, 3.66, 6.203], [0.405, 1.994, 6.982], [1.208, 3.37, 10.161], [6.27, 5.093, 12.026], [1.698, 5.361, 7.969], [4.733, 9.523, 12.48], [2.68, 9.256, 8.35], [3.55, 3.78, 10.852], [2.572, 10.429, 11.196], [9.838, 1.898, 11.071], [7.784, 0.582, 7.828], [1.443, 4.853, 6.438], [3.001, 4.612, 5.928], [8.389, 4.532, 17.113], [8.394, 4.509, 5.424], [8.338, 4.94, 8.673], [3.43, 1.327, 7.623], [1.965, 6.646, 8.908], [0.536, 7.417, 8.965], [7.505, 9.062, 11.481], [4.382, 4.26, 8.226], [9.342, 4.213, 9.687], [0.031, 8.687, 8.095], [7.431, 8.528, 7.671], [2.133, 9.824, 9.772], [4.197, 10.32, 11.18], [6.371, 9.629, 12.534], [0.649, 3.451, 6.346], [0.347, 5.81, 5.635], [7.068, 9.709, 10.057], [4.195, 2.248, 6.535], [9.213, 5.822, 5.95], [9.158, 5.789, 7.577], [6.359, 3.481, 11.804], [9.852, 1.128, 6.102], [1.836, 9.545, 12.323], [2.191, 3.077, 11.411], [8.248, 0.815, 6.275], [3.086, 7.684, 8.289], [8.273, 8.459, 6.255], [10.147, 2.132, 8.378], [3.737, 6.681, 11.49], [4.44, 3.313, 9.571], [3.798, 1.894, 9.095], [8.983, 2.246, 12.422], [3.457, 5.772, 12.834], [4.956, 6.484, 10.442], [9.172, 1.047, 22.31], [5.249, 9.884, 23.011], [3.853, 6.778, 16.495], [3.975, 2.741, 24.209], [5.448, 6.204, 22.698], [8.101, 9.817, 20.642], [9.537, 7.835, 21.916], [2.63, 4.611, 20.492], [4.454, 5.88, 20.294], [4.866, 2.886, 20.531], [8.323, 8.26, 18.557], [2.868, 7.767, 23.955], [7.469, 3.327, 19.759], [1.08, 4.417, 22.516], [5.342, 2.671, 22.668], [7.802, 1.004, 23.847], [0.411, 6.413, 22.498], [2.437, 7.809, 18.533], [5.465, 3.676, 17.83], [9.193, 0.406, 19.399], [2.628, 4.42, 23.818], [3.429, 9.722, 24.404], [9.029, 3.857, 21.911], [7.098, 6.958, 21.622], [0.01, 2.615, 22.775], [3.542, 1.342, 20.13], [6.048, 8.152, 23.5], [6.897, 5.992, 24.196], [3.834, 4.324, 22.173], [6.363, 4.39, 22.291], [2.885, 9.837, 20.093], [8.762, 9.525, 23.809], [1.174, 8.362, 23.046], [6.958, 8.264, 20.092], [5.248, 1.336, 15.885], [9.936, 7.084, 15.354], [5.845, 4.446, 19.528], [8.023, 7.626, 23.37], [7.016, 6.124, 19.092], [9.171, 2.674, 24.328], [2.137, 2.697, 20.716], [1.497, 2.75, 24.381], [1.599, 6.176, 24.259], [1.152, 0.758, 22.84], [0.029, 6.525, 17.387], [2.011, 6.08, 17.121], [0.232, 0.311, 14.051], [9.778, 2.282, 19.933], [10.26, 9.854, 22.247], [3.902, 7.794, 22.297], [5.375, 9.164, 20.991], [1.874, 2.735, 16.802], [6.186, 0.061, 24.586], [6.201, 1.095, 14.216], [2.797, 9.65, 16.869], [7.732, 0.466, 17.888], [5.844, 8.917, 16.387], [3.64, 7.914, 20.272], [6.128, 1.817, 17.501], [7.563, 10.232, 15.004], [7.934, 4.318, 23.694], [0.821, 6.3, 12.622], [6.465, 0.943, 22.282], [1.871, 6.431, 20.975], [8.115, 7.05, 16.359], [6.696, 2.757, 24.177], [9.327, 6.05, 23.706], [3.852, 0.945, 22.333], [4.053, 6.032, 24.217], [7.844, 9.138, 16.771], [2.728, 1.14, 23.979], [0.32, 10.028, 20.312], [2.388, 1.668, 15.421], [1.675, 9.918, 18.457], [2.266, 0.35, 14.056], [4.263, 8.426, 17.143], [9.752, 2.85, 13.709], [1.855, 5.4, 13.745], [1.476, 6.841, 15.177], [9.644, 5.18, 14.826], [9.595, 9.109, 15.8], [4.894, 0.944, 18.702], [9.136, 3.451, 15.439], [9.723, 8.041, 13.63], [5.676, 2.532, 12.9], [8.638, 6.06, 18.052], [2.057, 4.496, 15.757], [2.378, 4.559, 18.445], [4.35, 10.371, 13.799], [0.366, 8.193, 12.06], [9.551, 5.04, 19.603], [2.191, 1.268, 18.444], [7.516, 2.516, 15.396], [10.478, 10.263, 17.886], [5.12, 8.115, 18.821], [9.221, 9.921, 13.942], [10.402, 2.691, 16.579]]}, "structure_after_r2SCAN": {"cell_angstrom": [10.5, 10.5, 30.0], "elements": "O O O Si O O O Si Si Si O O O O Si O O O O O O O O O O Si Si O O O Si Si O Si O O Si O O O Si Si Si O Si O O Si O O O O O O O O Si O Si O O Si Si O Si O Si Si O Si O O O Hf O O Hf O O Hf O O O Hf O O Hf Hf Hf O O Hf Hf O O O Hf Hf O O O O O O O Hf O Hf Hf Hf O O O O O O O Hf O O Hf O O Hf O Hf O O O Hf Hf O Hf O O O O O O O O Hf Hf O O Nb Mg Nb O Nb O O O O Nb O O Nb O O O Mg O O O O O Nb O", "tags": "1001110110101101100000101001101011100010000010100111001000101100001101112212211111121222211122112122221221111212122211112211211111112121122221211111111111111111111111111", "positions_angstrom": [[8.995, 9.356, 11.859], [8.244, 7.063, 5.414], [1.873, 1.411, 7.233], [8.871, 3.538, 20.195], [4.167, 7.958, 12.317], [2.411, 6.534, 10.488], [1.326, 9.439, 7.502], [6.479, 6.157, 10.879], [10.202, 2.851, 9.825], [7.905, 9.722, 8.709], [7.933, 3.254, 11.868], [9.821, 8.393, 6.692], [7.219, 7.45, 11.473], [1.739, 3.61, 12.836], [4.308, 3.884, 6.622], [2.278, 1.419, 11.632], [5.891, 3.171, 10.25], [9.495, 9.501, 9.039], [7.973, 9.884, 5.499], [5.726, 4.216, 5.899], [7.394, 2.097, 5.766], [3.8, 10.243, 7.727], [8.124, 0.918, 13.001], [7.485, 3.846, 7.815], [7.315, 5.805, 9.55], [7.238, 3.66, 6.203], [0.405, 1.994, 6.982], [1.198, 3.329, 10.165], [6.292, 5.055, 12.047], [1.698, 5.361, 7.969], [4.705, 9.464, 12.478], [2.68, 9.256, 8.35], [3.532, 3.758, 10.855], [2.55, 10.379, 11.197], [9.816, 1.857, 11.059], [7.784, 0.582, 7.828], [1.443, 4.853, 6.438], [3.001, 4.612, 5.928], [8.328, 4.438, 17.066], [8.394, 4.509, 5.424], [8.338, 4.94, 8.673], [3.43, 1.327, 7.623], [1.965, 6.646, 8.908], [0.536, 7.417, 8.965], [7.471, 9.037, 11.471], [4.382, 4.26, 8.226], [9.337, 4.205, 9.692], [0.031, 8.687, 8.095], [7.431, 8.528, 7.671], [2.109, 9.824, 9.759], [4.171, 10.233, 11.164], [6.34, 9.597, 12.528], [0.649, 3.451, 6.346], [0.347, 5.81, 5.635], [7.058, 9.709, 10.052], [4.195, 2.248, 6.535], [9.213, 5.822, 5.95], [9.158, 5.789, 7.577], [6.348, 3.442, 11.815], [9.852, 1.128, 6.102], [1.811, 9.48, 12.31], [2.183, 3.027, 11.406], [8.248, 0.815, 6.275], [3.086, 7.684, 8.289], [8.273, 8.459, 6.255], [10.147, 2.132, 8.378], [3.713, 6.62, 11.508], [4.433, 3.31, 9.573], [3.798, 1.894, 9.095], [8.963, 2.173, 12.421], [3.403, 5.71, 12.838], [4.928, 6.392, 10.456], [9.046, 0.926, 22.29], [5.122, 9.762, 22.991], [3.779, 6.673, 16.477], [3.848, 2.62, 24.188], [5.321, 6.083, 22.678], [8.0, 9.687, 20.606], [9.411, 7.716, 21.898], [2.534, 4.5, 20.467], [4.359, 5.773, 20.28], [4.763, 2.781, 20.506], [8.241, 8.123, 18.522], [2.741, 7.645, 23.934], [7.381, 3.196, 19.697], [0.954, 4.296, 22.495], [5.215, 2.549, 22.648], [7.675, 0.883, 23.826], [0.284, 6.292, 22.478], [2.348, 7.705, 18.516], [5.361, 3.578, 17.824], [9.102, 0.287, 19.387], [2.501, 4.298, 23.797], [3.302, 9.6, 24.383], [8.896, 3.735, 21.881], [6.971, 6.846, 21.604], [-0.117, 2.494, 22.755], [3.448, 1.226, 20.098], [5.921, 8.031, 23.48], [6.77, 5.87, 24.175], [3.708, 4.203, 22.152], [6.236, 4.268, 22.271], [2.783, 9.729, 20.071], [8.635, 9.404, 23.788], [1.047, 8.24, 23.025], [6.861, 8.13, 20.06], [5.222, 1.238, 15.883], [9.875, 6.986, 15.322], [5.754, 4.336, 19.518], [7.896, 7.504, 23.349], [6.948, 5.988, 19.08], [9.044, 2.552, 24.308], [2.048, 2.579, 20.682], [1.37, 2.628, 24.36], [1.472, 6.054, 24.239], [1.025, 0.637, 22.82], [-0.047, 6.419, 17.375], [1.94, 5.982, 17.107], [0.191, 0.213, 14.036], [9.699, 2.165, 19.941], [10.133, 9.733, 22.226], [3.775, 7.673, 22.276], [5.275, 9.023, 20.973], [1.825, 2.647, 16.807], [6.059, -0.06, 24.566], [6.169, 1.035, 14.208], [2.713, 9.524, 16.839], [7.66, 0.34, 17.872], [5.77, 8.781, 16.326], [3.549, 7.81, 20.246], [6.071, 1.722, 17.508], [7.497, 10.132, 14.978], [7.808, 4.196, 23.673], [0.785, 6.234, 12.624], [6.338, 0.821, 22.261], [1.756, 6.303, 20.959], [8.052, 6.945, 16.318], [6.569, 2.635, 24.156], [9.2, 5.929, 23.685], [3.725, 0.823, 22.312], [3.926, 5.911, 24.197], [7.766, 9.026, 16.73], [2.601, 1.019, 23.959], [0.21, 9.904, 20.301], [2.347, 1.579, 15.434], [1.59, 9.798, 18.43], [2.226, 0.274, 14.056], [4.197, 8.322, 17.101], [9.73, 2.756, 13.714], [1.794, 5.314, 13.745], [1.415, 6.763, 15.179], [9.642, 5.076, 14.801], [9.528, 9.009, 15.787], [4.829, 0.831, 18.685], [9.101, 3.361, 15.442], [9.67, 7.957, 13.605], [5.651, 2.488, 12.898], [8.568, 5.966, 18.025], [1.98, 4.406, 15.746], [2.304, 4.448, 18.414], [4.298, 10.319, 13.781], [0.326, 8.124, 12.049], [9.458, 4.916, 19.576], [2.122, 1.153, 18.412], [7.486, 2.421, 15.382], [10.396, 10.149, 17.874], [5.037, 8.006, 18.793], [9.174, 9.84, 13.934], [10.35, 2.581, 16.582]]}, "run_times": ["melt and quench of 2 cells with the learned potential PET-MAD, 64 runs (169 atoms): 3,470 to 7,090 s each on 4 vCPUs (AMD EPYC, Intel Xeon).", "r²SCAN relaxation, 128 runs (169 atoms): 114 to 1,054 s each on 16 vCPUs (AMD EPYC, Intel Xeon).", "HSE06 single point, 4 runs (169 atoms): 475 to 845 s each on 16 vCPUs (AMD EPYC, Intel Xeon)."]}